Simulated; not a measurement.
{"formula": "GeBrCl", "space_group": "P-1", "property": "refractive index and optical absorption", "method": {"name": "r²SCAN+rVV10 by independent particles, moved to HSE06's gap, without excitons, local fields, phonons or spin–orbit coupling", "program": "dft", "known_error": "In our tests on three crystals of molecules or rare-gas atoms the refractive index was 6 to 9% too high, partly because their relaxed cells are denser than the measured ones."}, "notes": ["The onsets rest on HSE06's gap, which is too narrow in such crystals, and leave out excitons, which lower a real edge and so take back much of that error, or reverse it. In our two tests, that gap lay 0.3 and 0.4 eV above the measured edge of absorption.", "Coordinates of k are in the reciprocal axes of the conventional cell.", "The remaining notes are on the crystal's structure and ground state.", "In a crystal of molecules, the gap in r²SCAN+rVV10 was typically 35 to 45% narrower than by G₀W₀ in our tests."], "caution": "The crystal's structure or ground state is in some doubt; see the notes after the results.", "values": {"refractive_index_at_long_wavelengths": 2.17, "electronic_permittivity": 4.73, "refractive_index_at_589_nm": 2.28, "refractive_index_at_589_nm_by_polarisation": {"at 21° from c": 2.11, "at 41° from a": 2.27, "at 20° from b": 2.45}, "birefringence_at_long_wavelengths": 0.261, "birefringence_at_589_nm": 0.34, "abbe_number": 15, "onset_of_direct_absorption_at_1_per_μm_eV": 3.75, "onset_above_band_gap_eV": 0.41, "onset_of_direct_absorption_at_10_per_μm_eV": 3.97, "direct_absorption_at_589_nm_per_μm": 0, "efficiency_of_an_ideal_solar_cell_0.5_μm_thick_by_direct_absorption_percent": 0.5}, "structure": {"cell": {"a": 4.365, "b": 6.739, "c": 6.396, "alpha": 76.73, "beta": 70.66, "gamma": 76.26}, "sites": [["Ge", "2i", 0.2363, 0.2262, 0.488], ["Br", "2i", 0.3116, 0.6002, 0.2607], ["Cl", "2i", -0.0393, 0.8447, 0.7741]], "relaxed_in": "r²SCAN+rVV10", "starting_structure": "a calculated one, made by putting other elements into a structure from the Materials Project or the Crystallography Open Database and relaxing it with the learned potential PET-OMat"}, "ground_state": {"method": "r²SCAN+rVV10", "program": "dft", "energy_above_hull_meV_per_atom": 25, "magnetic_order": "none"}, "notes_on_the_results": {"notes": ["Every transition is moved up by 0.56 eV, which makes the least direct gap 3.59 eV, as in HSE06. The band gap in HSE06 is 3.34 eV, and without phonons nothing is absorbed between the two.", "The transition across r²SCAN+rVV10's least direct gap, at a point near k = (0.02, 0.04, −0.26), is weak: its Kane energy 2|p|²/m is 0.23 eV, as a mean over polarisations. The first transition at that point whose mean Kane energy is 1 eV or more lies 0.89 eV higher.", "Some polarisation reaches 1 per μm at 3.60 eV, and at 4.05 eV all of them do, a spread of 0.44 eV. The first polarisation lies at 29° from b and the last at 15° from c, 78° apart.", "Up to 11 eV, the mean ε₂, smoothed by 0.1 eV, has peaks of 5.3 at 4.4 eV and 8.8 at 5.8 eV.", "The remaining notes are on the crystal's structure and ground state.", "The crystal's relaxation moved far from the starting structure.", "Another structure of this formula, one from our own calculations in space group Pnma, whose strongest bonds, judged by their lengths, form chains, lies 23 meV per atom below the crystal."]}, "run_times": {"this_property": ["HSE06 single point with band energies (6 atoms, 72 k-points, bands at 8 k-points): 17 s on 16 vCPUs (Intel Xeon).", "r²SCAN+rVV10 single point with independent-particle optics (6 atoms, 112 k-points, 59 bands, k·p interpolation between the k-points): 34 s on 4 vCPUs (Intel Xeon).", "r²SCAN+rVV10 single point with independent-particle optics (6 atoms, 112 k-points, 1 k-point for the optics, 14 empty bands): 18 s on 4 vCPUs (Intel Xeon).", "Together these used 8.0 vCPU-minutes."]}}